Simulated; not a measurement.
{"formula": "Na2SbAsTe4", "space_group": "P2/m", "property": "Mössbauer parameters", "of": {"nucleus": "121Sb"}, "method": {"name": "r²SCAN+rVV10", "program": "dft", "known_error": "In our tests its isomer shifts missed 16 measured ones by 0.5 mm/s on average, and its quadrupole couplings missed 83 measured ones of various elements, three of them Sb's, by 10% in the median."}, "notes": ["The parameters are for atoms at rest. Velocities are for the γ ray of 37.13 keV. The coupling is eQVzz, for the ground level's tabulated quadrupole moment Q of −543 mb (Stone, IAEA, INDC(NDS)-0833, 2021).", "The isomer shift is against InSb, from the density at the nucleus by a straight line that is fitted to the measured shifts of 16 sites. In our tests that line put InSb itself at +0.47 mm/s, and not at zero. How well it ranks similar crystals hasn't been tested.", "Spin–orbit coupling is left out, which can move the gradients at and beside Sb and Te. In our tests it moved some heavy elements' by next to nothing, and Bi's in Bi₂Se₃ by over half.", "The remaining notes are on the crystal's structure and ground state.", "Without spin–orbit coupling, a narrow gap in r²SCAN+rVV10 of a compound of Sb, Te, Hg or Tl can be too wide as well as too narrow."], "values": {"sites": {"Sb": {"isomer_shift_mm_per_s": -7.19, "quadrupole_coupling_mm_per_s": -0.86, "Vzz_1e21_V_per_m2": 1.95, "asymmetry": 0.53, "Vzz_axis": "at 48° to its shortest bond (to Te)"}}}, "structure": {"cell": {"a": 7.426, "b": 4.275, "c": 7.879, "beta": 108.19}, "sites": [["Na", "1a", 0, 0, 0], ["Na", "1e", 0.5, 0.5, 0], ["Sb", "1f", 0, 0.5, 0.5], ["As", "1g", 0.5, 0, 0.5], ["Te", "2m", 0.256, 0, 0.7291], ["Te", "2n", 0.2724, 0.5, 0.2791]], "relaxed_in": "r²SCAN+rVV10", "starting_structure": "a calculated one from the Alexandria database"}, "ground_state": {"method": "r²SCAN+rVV10", "program": "dft", "energy_above_hull_meV_per_atom": 30, "magnetic_order": "none"}, "notes_on_the_results": {"notes": ["By Löwdin's projections, Sb's valence shell holds 1.95 s and 2.64 p electrons, of which the p orbital along the axis of Vzz holds 0.87 electrons, and the two across it 0.88 each on average. These counts move charge from anions to cations, so they compare only between sites with like neighbours, and to about 0.03 electron. In our tests an imbalance of under 0.2 electron followed the gradient poorly. In a few test crystals an s electron was worth about −19 mm/s of shift, and a p electron +1."]}, "run_times": {"this_property": ["r²SCAN+rVV10 single point with electric field gradients (8 atoms, 168 k-points): 19 s on 4 vCPUs (Intel Xeon).", "r²SCAN+rVV10 single point (8 atoms, 168 k-points): 23 s on 4 vCPUs (Intel Xeon).", "Together these used 2.8 vCPU-minutes."]}}